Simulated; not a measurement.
{"formula": "K2SnS6O21", "space_group": "P-3", "property": "refractive index and optical absorption", "method": {"name": "r²SCAN by independent particles, moved to HSE06's gap, without excitons, local fields, phonons or spin–orbit coupling", "program": "dft", "known_error": "In our tests on 54 crystals with direct gaps over 1.2 eV, it missed the refractive index measured below the gap by 3% on average, while Abbe numbers were about a quarter too high, and absorption near the edge was often only half the measured."}, "notes": ["The remaining notes are on the crystal's structure and ground state.", "The gap in r²SCAN is typically 20 to 30% too narrow, by our tests."], "values": {"refractive_index_at_long_wavelengths": 1.55, "electronic_permittivity": 2.42, "refractive_index_at_589_nm": 1.57, "refractive_index_at_589_nm_by_polarisation": {"across c": 1.56, "along c": 1.57}, "birefringence_at_long_wavelengths": 0.011, "birefringence_at_589_nm": 0.011, "abbe_number": 67, "onset_of_direct_absorption_at_1_per_μm_eV": 5.87, "onset_above_band_gap_eV": 0.1, "onset_of_direct_absorption_at_10_per_μm_eV": 7.27, "direct_absorption_at_589_nm_per_μm": 0, "efficiency_of_an_ideal_solar_cell_0.5_μm_thick_by_direct_absorption_percent": 0.0}, "structure": {"cell": {"a": 9.907, "c": 10.766}, "sites": [["K", "2d", "1/3", "2/3", 0.0591], ["K", "2d", "1/3", "2/3", 0.636], ["Sn", "2c", 0, 0, 0.2595], ["S", "6g", 0.0574, 0.3372, 0.8437], ["S", "6g", 0.1669, 0.8096, 0.3528], ["O", "6g", 0.0024, 0.6658, 0.2995], ["O", "6g", 0.0495, 0.6553, 0.0724], ["O", "6g", 0.053, 0.1836, 0.8557], ["O", "6g", 0.063, 0.1894, 0.3712], ["O", "6g", 0.1505, 0.4342, 0.2602], ["O", "6g", 0.1818, 0.7529, 0.4704], ["O", "6g", 0.2133, 0.4648, 0.8381]], "relaxed_in": "r²SCAN", "starting_structure": "a calculated one from the Materials Project"}, "ground_state": {"method": "r²SCAN", "program": "dft", "energy_above_hull_meV_per_atom": 0, "magnetic_order": "none"}, "notes_on_the_results": {"notes": ["Every transition is moved up by 1.20 eV, which makes the least direct gap 5.76 eV, as in HSE06. That is also its band gap.", "The transition across r²SCAN's least direct gap, at Γ, is weak: its Kane energy 2|p|²/m is 0.02 eV, as a mean over polarisations (0.00 across c and 0.05 along c). The first transition at that point whose mean Kane energy is 1 eV or more lies 1.81 eV higher.", "The polarisations' onsets lie close together: their spread, from where one reaches 1 per μm to where all do, is 0.02 eV.", "Up to 13 eV, the mean ε₂, smoothed by 0.1 eV, has 6 peaks, of which the lowest in energy and the most prominent are 0.28 at 6.5 eV, 0.94 at 8.0 eV, 2.7 at 10.2 eV and 3.4 at 11.4 eV.", "The onsets share the error of HSE06's gap. In our tests on crystals other than halides to which it gave 4 to 6 eV, HSE06 missed 14 measured band gaps by 0.4 eV on average, nearly always too narrow, and 28 edges of absorption by as much, either way."]}, "run_times": {"this_property": ["HSE06 single point with band energies (60 atoms, 9 k-points, bands at 4 k-points): 53 s on 32 vCPUs (AMD EPYC).", "r²SCAN single point with independent-particle optics (60 atoms, 18 k-points, 383 bands, k·p interpolation between the k-points): 60 s on 16 vCPUs (AMD EPYC).", "r²SCAN single point with independent-particle optics (60 atoms, 18 k-points, 1 k-point for the optics, 117 empty bands): 25 s on 16 vCPUs (AMD EPYC).", "Together these used 51 vCPU-minutes."]}}